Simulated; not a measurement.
{"title": "The residual resistivity of Al (fcc) with Ir on sites of Al, 2.9 for each 100 of all its sites", "composition, at.%": {"Al": 97.1, "Ir": 2.9}, "the perfect crystal": "Al (fcc), Fm-3m (225)", "series": ["The residual resistivity of Al (fcc) with Ir on sites of Al", "The residual resistivity of Al (fcc) with defects, about 3 for each 100 of all the crystal's sites", "The residual resistivity of metals with Ir on sites of the host, about 3 for each 100 of all the crystal's sites"], "method": "The Kubo–Greenwood formula, summed by our own script on the levels and velocities of plane-wave PAW DFT in VASP 6.6.1, in r²SCAN, PBEsol and LDA, all on structures that PBEsol relaxed at 400 eV on 2×2×2 k-points. Each method has one self-consistent run on each cell, on 8 other inequivalent k-points, at 400 eV, with a Gaussian smearing of 0.1 eV and the PBE PAW datasets Al and Ir. The runs have no spin, and no moments were tried. A periodic cell conducts perfectly by itself, so each one's conductivity, as a mean over directions, was summed with an added scattering rate η of 0.1 to 0.5 eV (a Lorentzian's half width), and fitted to 1/(ρ + aη) + cη. The result is the cells' mean ρ, and the extrapolation is our own. The atoms are at rest, so it leaves out phonons, as well as grain boundaries, surfaces, spin–orbit coupling and localisation beyond the cell.", "structures found by": "Three supercells of different shapes each had 208 Al sites. In each, 6 random Al atoms were replaced by Ir. Each cell was shaken and relaxed on the learned potential PET-MAD, and PBEsol then relaxed its atoms and its cell. The disorder is frozen in, and wasn't annealed. We didn't calculate whether the crystal would hold so much, or would hold it in this form, so a real film may instead have other defects, clusters or a second phase.", "our tests": "We compared about 680 of our results with about 3 defects for each 100 sites, in PBEsol, with the dilute limit by another method and program, which they needn't match exactly. In hosts with ample carriers, about 530 defects with no spin gave a median of 0.99 times that limit, with four fifths between 0.78 and 1.22 times, and all between 0.3 and 2.5. Another 70 weak scatterers, whose limit is under 5 µΩ·cm, gave 0.8 to 2.3 times, and 34 that were run with spin 0.2 to 1.9. In semimetals and other hosts with few carriers, 46 gave 0.1 to 3.3 times. That leaves out the cases that we call unresolved and ten whose guests lay in another place, and no larger amount was compared. The functionals share these errors, so their spread is no bound on them.", "lab check": "This method narrowly passed its lab check on crystals. r²SCAN (or PBEsol, for three with moments) was off by a factor of 1.32 on average, where our limit for passing is 1.35, against the measured residual resistivities of 21 crystals with 2 to 26% of vacancies or solutes. It gave 0.6 to 1.3 times the measured value, but 3.5 times for one nitride whose perfect crystal is unstable. It put in the right order all ten pairs that differ only in amount, and whose measured values differ by over 20%. None had interstitials or exchanged atoms, and none was of NiAl, TiN, Ru, Mo, Rh or Ir.", "results": {"r²SCAN": {"the residual resistivity, in µΩ·cm": 12.0, "the same from each cell alone, µΩ·cm": [12.3, 12.8, 10.8], "the same from η of 0.2 to 0.6 eV, µΩ·cm": 13.0, "the same for the perfect crystal, which should give zero, µΩ·cm": 0.0, "states at the Fermi level, per eV and atom": 0.35, "the perfect crystal's states there": 0.41}, "PBEsol": {"the residual resistivity, in µΩ·cm": 11.5, "the same from each cell alone, µΩ·cm": [12.5, 12.0, 10.1], "the same from η of 0.2 to 0.6 eV, µΩ·cm": 12.4, "the same for the perfect crystal, which should give zero, µΩ·cm": 0.1, "states at the Fermi level, per eV and atom": 0.39, "the perfect crystal's states there": 0.43}, "LDA": {"the residual resistivity, in µΩ·cm": 11.2, "the same from each cell alone, µΩ·cm": [12.3, 11.6, 9.8], "the same from η of 0.2 to 0.6 eV, µΩ·cm": 12.1, "the same for the perfect crystal, which should give zero, µΩ·cm": 0.1, "states at the Fermi level, per eV and atom": 0.39, "the perfect crystal's states there": 0.42}}, "the methods' range, as % of their mean": 7, "the resistivity over the number of defects for each 100 of all the sites, µΩ·cm": {"r²SCAN": 4.2, "PBEsol": 4.0, "LDA": 3.9}, "each element's rough share of the states at the Fermi level within the atoms' spheres, in r²SCAN, %": {"Al": 84, "Ir": 16}, "the relaxed cells, in PBEsol": {"density, g/cm³": 3.31, "the perfect crystal's density, g/cm³": 2.76, "swelling over the perfect crystal with as many sites, % by volume (unsure by 0.5 points or more)": -1.7, "the largest principal strain of any cell against the perfect crystal, at equal volumes, % (unsure by up to 2 points)": 0.7, "rms move of the atoms from their sites, Å": 0.06, "shortest and typical distance from an atom of the first element to the nearest of the second, Å": {"Ir–Ir": [3.09, 4.34], "Ir–Al": [2.63, 2.7], "Al–Al": [2.64, 2.79]}}, "the first cell": {"vectors, Å": [[3.984, -9.991, 10.045], [3.966, -7.972, -12.026], [13.941, 6.0, 0.007]], "atoms, Å": [["Al", 17.88, -4.01, -10.04], ["Al", 17.9, -5.95, -8.1], ["Al", 17.91, -7.95, -6.04], ["Al", 15.93, -11.96, -3.99], ["Al", 17.91, -9.98, -3.99], ["Al", 19.9, -7.98, -4.0], ["Al", 15.93, -14.04, -2.01], ["Al", 17.91, -12.04, -1.98], ["Al", 19.91, -9.99, -1.98], ["Al", 11.86, -6.02, -10.02], ["Al", 13.94, -4.06, -10.04], ["Al", 15.91, -1.97, -10.03], ["Al", 9.92, -9.96, -8.06], ["Al", 11.93, -7.98, -8.05], ["Al", 13.97, -5.97, -8.06], ["Al", 15.92, -4.02, -8.07], ["Al", 9.92, -11.95, -6.03], ["Al", 11.95, -9.97, -6.03], ["Al", 13.94, -7.96, -6.04], ["Al", 15.91, -5.98, -5.99], ["Al", 17.88, -3.97, -6.03], ["Al", 9.96, -13.98, -3.97], ["Al", 11.94, -11.96, -4.0], ["Al", 13.93, -9.97, -4.01], ["Al", 15.92, -7.98, -4.0], ["Al", 17.92, -5.98, -4.0], ["Al", 9.97, -16.01, -1.99], ["Al", 11.96, -13.92, -2.0], ["Al", 13.96, -11.99, -2.01], ["Al", 15.93, -9.98, -1.98], ["Al", 17.92, -7.98, -1.99], ["Al", 15.93, -12.0, 0.02], ["Al", 17.91, -9.98, 0.03], ["Al", 19.92, -7.99, 0.03], ["Al", 6.12, -8.06, -10.08], ["Al", 7.95, -5.98, -10.08], ["Al", 9.94, -4.01, -10.06], ["Al", 5.96, -9.97, -8.07], ["Al", 7.96, -8.05, -8.03], ["Al", 9.89, -6.03, -8.06], ["Al", 11.95, -4.0, -8.03], ["Al", 13.96, -2.0, -8.0], ["Al", 15.93, 0.01, -8.03], ["Al", 5.97, -11.95, -6.05], ["Al", 7.94, -9.97, -5.97], ["Al", 9.93, -7.99, -6.04], ["Al", 11.93, -5.98, -6.03], ["Al", 13.96, -3.96, -6.02], ["Al", 15.93, -1.92, -5.97], ["Al", 7.94, -11.98, -4.0], ["Al", 9.95, -9.98, -3.99], ["Al", 11.94, -7.97, -4.0], ["Al", 13.92, -5.96, -4.0], ["Al", 15.93, -3.99, -4.0], ["Al", 7.95, -13.98, -1.99], ["Al", 9.95, -11.96, -1.98], ["Al", 11.95, -9.97, -1.98], ["Al", 13.93, -7.98, -1.98], ["Al", 15.92, -5.98, -1.99], ["Al", 17.89, -3.96, -2.01], ["Al", 8.01, -16.03, -0.01], ["Al", 9.97, -13.99, 0.0], ["Al", 11.96, -11.97, 0.02], ["Al", 13.94, -9.98, 0.03], ["Al", 15.93, -7.97, 0.03], ["Al", 17.91, -5.98, 0.03], ["Al", 13.94, -11.99, 2.05], ["Al", 15.93, -9.99, 2.05], ["Al", 17.93, -8.0, 2.06], ["Al", 3.98, -8.0, -8.05], ["Al", 6.01, -6.04, -8.06], ["Al", 7.95, -3.98, -8.01], ["Al", 5.95, -7.98, -6.02], ["Al", 7.95, -5.96, -6.0], ["Al", 9.95, -3.97, -6.0], ["Al", 11.96, -1.96, -5.98], ["Al", 13.98, 0.03, -5.95], ["Al", 5.95, -9.96, -4.0], ["Al", 7.96, -7.96, -4.0], ["Al", 9.96, -5.96, -4.01], ["Al", 11.94, -3.95, -3.99], ["Al", 13.98, -1.91, -3.99], ["Al", 5.96, -11.97, -1.99], ["Al", 7.95, -9.98, -1.98], ["Al", 9.95, -7.96, -2.0], ["Al", 11.94, -5.96, -1.98], ["Al", 13.94, -3.94, -2.0], ["Al", 15.91, -1.93, -2.03], ["Al", 7.96, -11.99, 0.02], ["Al", 9.95, -9.96, 0.03], ["Al", 11.94, -7.96, 0.03], ["Al", 13.93, -5.97, 0.03], ["Al", 15.91, -3.96, 0.01], ["Al", 7.96, -14.02, 2.03], ["Al", 9.94, -11.99, 2.03], ["Al", 11.94, -9.98, 2.04], ["Al", 13.93, -7.98, 2.04], ["Al", 15.93, -5.98, 2.05], ["Al", 17.91, -3.98, 2.04], ["Al", 13.9, -9.97, 4.08], ["Al", 15.95, -8.0, 4.07], ["Al", 17.93, -6.01, 4.07], ["Al", 3.95, -5.99, -5.97], ["Al", 5.92, -3.99, -5.98], ["Al", 7.95, -1.98, -6.0], ["Al", 3.92, -7.93, -4.01], ["Al", 5.98, -5.95, -3.98], ["Al", 7.93, -3.95, -3.98], ["Al", 9.91, -1.95, -3.96], ["Al", 11.88, 0.02, -3.98], ["Al", 14.02, 1.99, -3.97], ["Al", 5.94, -7.96, -2.0], ["Al", 7.95, -5.96, -1.98], ["Al", 9.94, -3.97, -1.98], ["Al", 11.97, -1.94, -2.0], ["Al", 14.0, 0.05, -2.01], ["Al", 5.95, -9.97, 0.02], ["Al", 7.95, -7.98, 0.01], ["Al", 9.93, -5.96, 0.03], ["Al", 11.95, -3.96, 0.01], ["Al", 13.93, -1.93, 0.01], ["Al", 15.93, 0.07, 0.06], ["Al", 5.97, -12.0, 2.03], ["Al", 7.96, -9.99, 2.02], ["Al", 9.94, -7.97, 2.04], ["Al", 11.94, -5.97, 2.04], ["Al", 13.94, -3.98, 2.03], ["Al", 15.92, -1.98, 2.03], ["Al", 7.95, -12.0, 4.01], ["Al", 9.95, -9.98, 4.08], ["Al", 11.92, -8.0, 4.04], ["Al", 13.91, -6.0, 4.07], ["Al", 15.93, -3.99, 4.06], ["Al", 13.87, -7.99, 6.1], ["Al", 15.91, -6.02, 6.07], ["Al", 17.95, -4.02, 6.08], ["Al", 2.0, -4.01, -5.94], ["Al", 3.93, -4.01, -3.98], ["Al", 5.93, -1.98, -3.95], ["Al", 7.91, 0.03, -3.89], ["Al", 3.91, -6.02, -2.05], ["Al", 5.88, -3.94, -1.99], ["Al", 7.93, -1.99, -1.94], ["Al", 9.92, 0.08, -1.96], ["Al", 12.0, 1.98, -2.03], ["Al", 13.96, 3.97, -1.96], ["Al", 3.95, -7.97, -0.01], ["Al", 5.94, -5.95, 0.01], ["Al", 7.87, -3.92, 0.01], ["Al", 9.96, -1.93, 0.01], ["Al", 11.95, 0.1, 0.05], ["Al", 14.0, 2.05, 0.05], ["Al", 5.97, -7.99, 2.03], ["Al", 7.94, -5.96, 2.02], ["Al", 9.94, -3.99, 2.02], ["Al", 11.94, -2.0, 2.01], ["Al", 13.9, 0.08, 2.0], ["Al", 5.99, -10.0, 4.05], ["Al", 7.97, -7.98, 4.04], ["Al", 9.97, -6.0, 4.07], ["Al", 11.95, -3.99, 4.04], ["Al", 13.93, -1.98, 4.02], ["Al", 15.92, 0.06, 3.98], ["Al", 6.01, -11.94, 6.08], ["Al", 7.99, -10.02, 6.06], ["Al", 9.96, -8.04, 6.16], ["Al", 11.92, -6.05, 6.11], ["Al", 13.92, -4.03, 6.06], ["Al", 15.92, -1.99, 6.02], ["Al", 13.9, -6.08, 8.07], ["Al", 15.94, -4.02, 8.06], ["Al", 2.04, -3.96, -2.0], ["Al", 5.87, -0.04, -1.94], ["Al", 3.97, -4.01, -0.03], ["Al", 5.66, -1.9, -0.04], ["Al", 7.95, 0.04, -0.03], ["Al", 9.94, 1.99, 0.01], ["Al", 11.94, 3.89, 0.04], ["Al", 3.98, -6.02, 2.02], ["Al", 5.91, -3.9, 1.97], ["Al", 7.95, -1.95, 1.97], ["Al", 9.99, 0.08, 1.98], ["Al", 3.99, -8.0, 4.05], ["Al", 5.96, -5.95, 4.01], ["Al", 7.94, -3.97, 4.0], ["Al", 9.97, -1.97, 3.99], ["Al", 11.95, 0.05, 3.96], ["Al", 6.02, -8.04, 6.08], ["Al", 7.98, -5.99, 6.04], ["Al", 9.98, -4.02, 6.04], ["Al", 11.95, -1.99, 6.02], ["Al", 6.12, -10.07, 8.11], ["Al", 7.94, -7.99, 8.08], ["Al", 9.99, -6.06, 8.06], ["Al", 2.31, -1.92, 0.0], ["Al", 5.99, 1.97, -0.05], ["Al", 2.08, -3.9, 1.96], ["Al", 5.85, -0.06, 1.91], ["Al", 3.98, -3.95, 3.98], ["Al", 4.0, -6.02, 6.04], ["Al", 4.02, -8.05, 8.07], ["Al", 13.98, 5.9, 0.03], ["Ir", 15.92, 0.06, -3.98], ["Ir", 11.93, -8.02, 8.07], ["Ir", 3.94, -2.1, -2.13], ["Ir", 11.93, 2.0, 2.04], ["Ir", 4.01, 0.22, -0.03], ["Ir", 4.01, -2.05, 2.11]]}, "run_times": ["relaxations with the learned potential PET-MAD, and not DFT, 4 runs (208 atoms): 49 to 75 s each on 4 vCPUs (AMD EPYC).", "PBEsol relaxation, in VASP, 4 runs (208 atoms): 243 to 683 s each on 32 vCPUs (AMD EPYC, Intel Xeon).", "r²SCAN single point with optical matrix elements, in VASP, 6 runs (208 atoms): 614 to 1,549 s each on 32 vCPUs (AMD EPYC, Intel Xeon).", "PBEsol single point with optical matrix elements, in VASP, 6 runs (208 atoms): 307 to 857 s each on 32 vCPUs (AMD EPYC, Intel Xeon).", "LDA single point with optical matrix elements, in VASP, 6 runs (208 atoms): 200 to 846 s each on 32 vCPUs (AMD EPYC, Intel Xeon)."]}